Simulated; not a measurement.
{"formula": "C5H3N3O2", "space_group": "P2_1/c", "property": "band gap", "method": {"name": "HSE06, without phonons or spin–orbit coupling, but for the values that name the coupling", "program": "dft", "known_error": "In our tests on crystals of molecules or rare-gas atoms, HSE06's gap was 2 to 4.6 eV narrower than our G₀W₀'s and 3.8 narrower than one measured band gap, though 0.3 above one edge of absorption."}, "notes": ["Coordinates of k are in the reciprocal axes of the conventional cell."], "values": {"band_gap_eV": 4.11, "gap_type": "direct", "valence_top_at": "zone-boundary point k = (0.5, 0, 0)", "conduction_bottom_at": "zone-boundary point k = (0.5, 0, 0)", "least_direct_gap_eV": 4.11, "band_gap_with_spin_orbit_eV": 4.11}, "structure": {"cell": {"a": 8.902, "b": 6.569, "c": 11.853, "beta": 131.56}, "sites": [["C", "4e", 0.1406, 0.0404, 0.2449], ["C", "4e", 0.2104, 0.5328, 0.6749], ["C", "4e", 0.2101, 0.7358, 0.6485], ["C", "4e", 0.2791, 0.1136, 0.126], ["C", "4e", 0.3557, 0.6744, 0.5395], ["H", "4e", 0.1554, 0.6497, 0.1793], ["H", "4e", 0.2774, 0.5446, 0.0663], ["H", "4e", 0.4082, 0.1239, 0.031], ["O", "4e", 0.2803, 0.2011, 0.6413], ["O", "4e", 0.4275, 0.741, 0.488], ["N", "4e", 0.081, 0.1059, 0.2994], ["N", "4e", 0.2757, 0.6984, 0.0806], ["N", "4e", 0.3473, 0.0288, 0.0608]], "relaxed_in": "r²SCAN+rVV10", "starting_structure": "a measured one from the Crystallography Open Database"}, "ground_state": {"method": "r²SCAN+rVV10", "program": "dft", "energy_above_hull_meV_per_atom": 173, "band_gap_eV": 3.27, "magnetic_order": "none"}, "notes_on_the_results": {"notes": ["Spin–orbit coupling doesn't change the gap in r²SCAN on this structure, and so is taken not to change HSE06's."]}, "run_times": {"this_property": ["HSE06 single point with band energies (52 atoms, 12 k-points, bands at 6 k-points): 28 s on 16 vCPUs (AMD EPYC).", "r²SCAN single point (52 atoms, 16 k-points): 18 s on 4 vCPUs (AMD EPYC).", "r²SCAN single point (52 atoms, 90 k-points): 17 s on 16 vCPUs (AMD EPYC).", "r²SCAN single point with band energies, 2 runs (52 atoms, 16 k-points): 13 s (bands at 22 k-points) and 24 s (bands at 73 k-points) on 16 vCPUs (AMD EPYC).", "r²SCAN+SOC single point with band energies (52 atoms, 16 k-points, with a search for the band edges over many further k-points): 20 s on 16 vCPUs (AMD EPYC).", "Together these used 28 vCPU-minutes.", "Of these, the runs added for a study of the band edges with spin–orbit coupling (methods run: r²SCAN, r²SCAN+SOC) used 21 vCPU-minutes.", "A calculation may also rest on runs that weren't added for it."]}}